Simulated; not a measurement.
{"formula": "CdZnNi2F8", "space_group": "Cmmm", "property": "orbital make-up of the electronic states", "method": {"name": "r²SCAN+U (U = 2.4 eV on Ni), with Löwdin's projections of the states", "program": "our DFT code", "known_error": "In our tests on eleven compounds of Cr to Ni, VASP's U, which acts on other orbitals than our DFT code's, gave the d states 1 to 9 points more of the valence edge, in one made the lowest empty state another band's, and moved the d states' centre up by up to 0.4 eV and the anion's p down by up to 0.6 in the five where those were compared, while another choice of orbitals often changes a share by 10 to 60% of itself."}, "notes": ["Our DFT code projects the states on free atoms' orbitals, made orthogonal by Löwdin's method, and our own script averages over energy, so counts and shares are approximate.", "A shell's centre is the mean energy of the middle 80% of its filled states, over all its element's atoms, and its marks are the means around their 10% and 90% points. Its count includes its share of the bonds, so a formally empty shell has one too.", "What a shell has below the lowest energy that is counted, as in the 2s bands of N, O and F, is left out, so its count can be short.", "In our tests against measurement (in arXiv:1505.05245 and arXiv:2007.11150), r²SCAN put the d states of Zn and Cd 1.6 to 3.2 eV too high.", "Energies are from the valence-band top, and states are counted down to −12 eV, or −17 for Cd 4d and Zn 3d. A shell may have gaps between its marks, so its centre is a mean and needn't be a level. Weight in a distant band can pull a mark far out, and the centre too.", "The U lowers the filled states of the shell that it acts on and raises the empty ones, so these figures depend on its size.", "The shares of the highest filled and the lowest empty state are means over any states that are degenerate with them. Those within 0.3 eV can differ, since a flatter band nearby can outweigh that state.", "The remaining notes are on the crystal's structure and ground state.", "In our tests on five chlorides and bromides, the gap in r²SCAN with a U was up to 1.5 eV too narrow. We have tested no fluoride, whose gap may be several eV too narrow.", "r²SCAN+U can choose the wrong magnetic order, or give one to a crystal that really has none."], "caution": "Some of these results are doubtful; see the notes after them.", "values": {"filled_shells": {"Cd 4d": {"electrons_per_atom": 9.9, "centre_eV": -5.43, "lower_mark_eV": -6.3, "upper_mark_eV": -2.7}, "Zn 3d": {"electrons_per_atom": 10.0, "centre_eV": -3.16, "lower_mark_eV": -4.9, "upper_mark_eV": -1.2}, "Ni 3d": {"electrons_per_atom": 8.1, "centre_eV": -1.65, "lower_mark_eV": -4.6, "upper_mark_eV": -0.3}, "F 2p": {"electrons_per_atom": 5.8, "centre_eV": -2.99, "lower_mark_eV": -5.2, "upper_mark_eV": -1.0}}, "shares_within_0.3_eV_of_the_valence_band_top_percent": {"Ni 3d": 58, "F 2p": 36, "Zn 3d": 5, "Cd 4d": 2, "the rest": 1}, "shares_within_0.3_eV_of_the_conduction_band_bottom_percent": {"F 2p": 4, "the rest": 96}, "shares_of_the_highest_filled_state_percent": {"F 2p": 48, "Ni 3d": 41, "Zn 3d": 7, "Cd 4d": 3, "the rest": 1}, "shares_of_the_lowest_empty_state_percent": {"F 2p": 2, "the rest": 98}}, "structure": {"cell": {"a": 6.742, "b": 6.82, "c": 6.378}, "sites": [["Cd", "2a", 0, 0, 0], ["Zn", "2d", 0, 0, 0.5], ["Ni", "4l", 0, 0.5, 0.2581], ["F", "4i", 0, 0.3211, 0], ["F", "4j", 0, 0.3049, 0.5], ["F", "8o", 0.2052, 0, 0.2702]], "relaxed_in": "r²SCAN+U (U = 2.4 eV on Ni)", "starting_structure": "a calculated one from the Alexandria database"}, "ground_state": {"method": "r²SCAN+U", "program": "our DFT code", "energy_above_hull_meV_per_atom": 30, "magnetic_order": "antiferromagnetic"}, "notes_on_the_results": {"notes": ["The rest of the states lies in shells that aren't named, such as most elements' outer s, or in no orbital, as between the atoms. At the conduction-band bottom it is so large that the named shells are a poor description. Most metals' empty p shells aren't projected on, so their neighbours' counts and shares take in part of that weight."]}, "run_times": {"this_property": ["Our DFT code, r²SCAN+U single point with density of states (24 atoms, 96 k-points, 768-point k-mesh for the density of states, spin-polarised): 42 s on 16 vCPUs (AMD EPYC)."]}}